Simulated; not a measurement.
{"formula": "SrMgO2", "space_group": "Pnma", "property": "barrier to an ion's migration", "of": {"ion": "Mg", "charge": 2, "mechanism": "interstitial", "path": "the easiest"}, "method": {"name": "a search for hops in the learned potential PET-MAD, which gave no path to be calculated in r²SCAN", "program": "UPET 0.3.1 and ASE 3.30", "known_error": "For insulators' own interstitials we have compared only four barriers with measurements, and plain r²SCAN was 0.2 to 0.4 eV too low for F in three fluorites, and 0.06 for Ag in AgBr."}, "notes": ["Within one search, any second potential only recalculates the energies, with no atom moved, and its figures aren't given here.", "The remaining notes are on the crystal's structure and ground state.", "The gap in r²SCAN is typically 20 to 30% too narrow, by our tests."], "caution": "The crystal's structure or ground state is in some doubt; see the notes after the results.", "structure": {"cell": {"a": 5.828, "b": 3.35, "c": 11.313}, "sites": [["Sr", "4c", 0.1723, 0.25, 0.1309], ["Mg", "4c", 0.3152, 0.25, 0.8685], ["O", "4c", 0.0712, 0.25, 0.7435], ["O", "4c", 0.25, 0.25, 0.4585]], "relaxed_in": "r²SCAN", "starting_structure": "a calculated one from the Open Quantum Materials Database"}, "values": {"barrier_eV": null}, "ground_state": {"method": "r²SCAN", "program": "dft", "energy_above_hull_meV_per_atom": 104, "magnetic_order": "none"}, "notes_on_the_results": {"notes": ["No barrier is given, since in the learned potential PET-MAD the atoms round the interstitial rearrange too far for it to be followed from site to site, which can be a sign that the crystal itself is unstable. That rests on structures that the potential relaxed and DFT didn't.", "The remaining notes are on the crystal's structure and ground state.", "Started from a learned potential's guess instead, DFT relaxes the crystal into another form, with space group Pnma and 13.22 Å³ per atom, which is 17 meV per atom lower, and which the energy above the hull doesn't count."]}, "run_times": {"this_property": ["The learned potential PET-MAD, relaxations and nudged elastic bands for an interstitial's hops, unfinished (65 atoms): 68 s on 16 vCPUs (AMD EPYC)."]}}